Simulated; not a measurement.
{"material": "amorphous Ti₀.₉Sc₀.₁O₁.₉₅ on GaAs", "family": "amorphous insulators on silicon, germanium and other cubic channels", "design": {"channel": "GaAs", "host": "Ti", "guest": "Sc", "share": 0.1, "nitrogen": 0}, "what": "one cell of amorphous Ti₀.₉Sc₀.₁O₁.₉₅", "formula": "Sc4Ti32O70", "method": "Quenched from the melt with the learned potential PET-MAD, which also gave the vibrations, and relaxed with its cell in r²SCAN (our DFT code). The gap with vibrations is from one snapshot, so its difference from the gap at rest is noisy. A gap is at Γ. It passes over one filled level for every 20 anions, and up to as many empty ones that are spread over fewer than ten atoms. The number of empty levels that are passed over is 1 in r²SCAN, 1 in HSE06, and in dielectric-dependent PBE0 1 at rest and 2 in the snapshot. So those four gaps may not all end on the same level. With 1 empty level passed over in each, and the same filled ones, the gaps would be 3.41, 4.62, 5.16 and 4.94 eV. Our DFT code is version 0.2.0, and VASP is version 6.6.1, in our patched build r10. PET-MAD gives forces in two ways, as the gradient of its energy and by a quicker direct prediction, which needn't agree with it. This cell was quenched with the gradient, and the glasses in the method's own check against measurements with the direct forces. The optical permittivity is from r²SCAN in VASP.", "check_against_measurements": {"summary": "This method failed its check, against internal photoemission from one group on 12 channels and photoemission from seven groups on silicon. Between channels, a change in the insulator's conduction edge over the channel's valence edge was 0.68 eV off (root mean square), where 0.5 was allowed and predicting no change gives 0.70. A change of insulator was 0.69 eV off for electrons, against 0.64, and 0.87 for holes, against 0.92. Without silica, both were about twice as far off as predicting no change. Against internal photoemission, the conduction edges of insulators other than silica lay 0.5 eV too low on silicon, on average, and 0.5 eV too high on germanium. Barriers for holes were 0.7 eV too high on average, and Al₂O₃'s and HfO₂'s on silicon 0.9 to 2.3 eV too high. Nine of the alloy channels weren't compared, SiGe among them. The channel's gap, which the barrier for electrons subtracts, is unchecked, as are the density, the permittivity and the bonds.", "properties": {}}, "caveats": ["By our own rule, a cell is partly crystallised if its cations' strongest Bragg peak is over half a perfect crystal's. Glassy ones have 0.15 to 0.4 of it, and some lie between.", "The hybrid's gaps of these glasses can miss those of real films by about 2 eV either way. Silica's is 9.9 eV against a measured 8.9 (Afanas'ev and Stesmans, 2000)."], "quench_ps": 14.7, "partly_crystallised": false, "density_g_cm3": 3.272, "optical_permittivity_zz": 4.412, "gap_ev": {"r2scan": 3.409, "hse06": 4.621, "dielectric_dependent_pbe0": 5.164, "dielectric_dependent_pbe0_with_vibrations": 5.014}, "cations": {"Sc": {"anions_around": 6.0, "median_bond_angstrom": 2.165}, "Ti": {"anions_around": 5.188, "median_bond_angstrom": 1.895}}, "largest_force_left_ev_angstrom": 0.038, "structure_from_learned_potential": {"lattice_angstrom": [[11.31, 0.0, 0.0], [0.0, 11.31, 0.0], [0.0, 0.0, 11.31]], "sites_fractional": [["O", 0.071, 0.6488, 0.3068], ["O", 0.452, 0.2882, 0.1396], ["O", 0.1123, 0.6858, 0.0749], ["O", 0.415, 0.0991, 0.7393], ["O", 0.1985, 0.4802, 0.5446], ["O", 0.994, 0.4906, 0.6378], ["Ti", 0.7814, 0.4414, 0.4445], ["Ti", 0.5718, 0.5703, 0.3814], ["Ti", 0.8038, 0.7305, 0.9087], ["O", 0.5682, 0.4872, 0.7594], ["Ti", 0.9444, 0.1683, 0.343], ["O", 0.8815, 0.0428, 0.2727], ["O", 0.1098, 0.1303, 0.0869], ["Ti", 0.3078, 0.7241, 0.101], ["Ti", 0.1303, 0.9694, 0.0891], ["O", 0.0313, 0.9268, 0.9762], ["Ti", 0.4616, 0.1207, 0.1599], ["O", 0.106, 0.1388, 0.3439], ["O", 0.2556, 0.4468, 0.8276], ["O", 0.2879, 0.7552, 0.2586], ["Ti", 0.8009, 0.2112, 0.5731], ["Ti", 0.0537, 0.9202, 0.816], ["Ti", 0.5914, 0.3443, 0.239], ["O", 0.7239, 0.868, 0.6283], ["O", 0.766, 0.3737, 0.6134], ["O", 0.9656, 0.9526, 0.6672], ["Ti", 0.0265, 0.1214, 0.6584], ["O", 0.9109, 0.5121, 0.4076], ["O", 0.3059, 0.5508, 0.1214], ["O", 0.01, 0.4822, 0.0857], ["Sc", 0.2886, 0.1829, 0.6588], ["O", 0.1257, 0.2805, 0.688], ["O", 0.8316, 0.5757, 0.7964], ["O", 0.1012, 0.0744, 0.7935], ["Ti", 0.2404, 0.0853, 0.4031], ["O", 0.0382, 0.502, 0.8575], ["Ti", 0.0545, 0.2802, 0.0988], ["O", 0.5174, 0.8011, 0.5976], ["O", 0.2918, 0.3621, 0.3337], ["Sc", 0.4416, 0.9059, 0.9775], ["O", 0.2463, 0.9312, 0.4116], ["O", 0.4881, 0.4754, 0.2443], ["O", 0.3472, 0.0873, 0.2555], ["Ti", 0.411, 0.434, 0.7674], ["Ti", 0.4886, 0.1538, 0.8668], ["Ti", 0.769, 0.2489, 0.9968], ["Sc", 0.1748, 0.519, 0.9937], ["O", 0.2708, 0.8932, 0.0491], ["O", 0.3709, 0.6077, 0.696], ["O", 0.2057, 0.3556, 0.0862], ["Ti", 0.9096, 0.8837, 0.3014], ["O", 0.6958, 0.3221, 0.1165], ["Ti", 0.2907, 0.7267, 0.7923], ["Ti", 0.9933, 0.6402, 0.1629], ["O", 0.4085, 0.0956, 0.9945], ["O", 0.2763, 0.6625, 0.9308], ["O", 0.5815, 0.7264, 0.369], ["O", 0.8877, 0.7634, 0.2015], ["O", 0.5372, 0.3276, 0.4203], ["O", 0.4273, 0.8149, 0.8164], ["O", 0.2024, 0.7096, 0.4878], ["O", 0.5454, 0.9795, 0.4295], ["Ti", 0.337, 0.4049, 0.183], ["Ti", 0.9042, 0.4742, 0.9466], ["O", 0.1467, 0.6407, 0.7114], ["O", 0.9332, 0.3038, 0.9838], ["O", 0.6506, 0.1675, 0.9122], ["O", 0.9432, 0.7706, 0.8247], ["O", 0.0019, 0.8539, 0.4339], ["O", 0.5809, 0.1695, 0.2781], ["Ti", 0.3017, 0.6035, 0.5504], ["Ti", 0.1331, 0.436, 0.7042], ["O", 0.5855, 0.9645, 0.8609], ["O", 0.3771, 0.1776, 0.4837], ["O", 0.6629, 0.7273, 0.8241], ["O", 0.7846, 0.8673, 0.4188], ["O", 0.4206, 0.5345, 0.4616], ["O", 0.4474, 0.3093, 0.8603], ["Ti", 0.5847, 0.8375, 0.7438], ["O", 0.7724, 0.8657, 0.9836], ["O", 0.8869, 0.1906, 0.7092], ["Ti", 0.6184, 0.8442, 0.4793], ["O", 0.7634, 0.3854, 0.8804], ["Ti", 0.7216, 0.4631, 0.7447], ["O", 0.9717, 0.2851, 0.2302], ["O", 0.5713, 0.9931, 0.101], ["O", 0.081, 0.8992, 0.2285], ["O", 0.3731, 0.3516, 0.6324], ["O", 0.6683, 0.5517, 0.5068], ["Ti", 0.3897, 0.362, 0.4608], ["Ti", 0.8821, 0.8561, 0.5604], ["Ti", 0.9872, 0.6353, 0.7327], ["Ti", 0.1689, 0.8047, 0.3468], ["O", 0.931, 0.1207, 0.508], ["Sc", 0.0441, 0.5931, 0.4797], ["O", 0.1729, 0.0993, 0.5613], ["O", 0.8174, 0.278, 0.4149], ["O", 0.8093, 0.1033, 0.0481], ["O", 0.8479, 0.6151, 0.0192], ["O", 0.1894, 0.8534, 0.7814], ["O", 0.4543, 0.7584, 0.0692], ["Ti", 0.5427, 0.1372, 0.4394], ["O", 0.9329, 0.7036, 0.5904], ["Ti", 0.692, 0.0058, 0.9944], ["O", 0.653, 0.1478, 0.5558], ["O", 0.6918, 0.4662, 0.3058]]}, "structure_after_r2scan": {"lattice_angstrom": [[10.961, 0.188, 0.228], [0.188, 11.568, -0.15], [0.228, -0.15, 11.344]], "sites_fractional": [["O", 0.0475, 0.6576, 0.3098], ["O", 0.4562, 0.2895, 0.1401], ["O", 0.1108, 0.6851, 0.078], ["O", 0.412, 0.0927, 0.7407], ["O", 0.2062, 0.4697, 0.5446], ["O", 0.9945, 0.4891, 0.6387], ["Ti", 0.7777, 0.4315, 0.4431], ["Ti", 0.569, 0.5712, 0.3834], ["Ti", 0.7964, 0.7332, 0.9039], ["O", 0.5694, 0.4886, 0.7726], ["Ti", 0.9409, 0.167, 0.3424], ["O", 0.8742, 0.044, 0.275], ["O", 0.1203, 0.1213, 0.083], ["Ti", 0.3159, 0.7165, 0.097], ["Ti", 0.1293, 0.9623, 0.0895], ["O", 0.033, 0.9177, 0.9769], ["Ti", 0.4675, 0.1253, 0.1597], ["O", 0.1076, 0.1275, 0.344], ["O", 0.2578, 0.4492, 0.8286], ["O", 0.2847, 0.7425, 0.2549], ["Ti", 0.7929, 0.2116, 0.5765], ["Ti", 0.0473, 0.9167, 0.8153], ["Ti", 0.5954, 0.3443, 0.241], ["O", 0.7185, 0.874, 0.6283], ["O", 0.7643, 0.3733, 0.613], ["O", 0.959, 0.9524, 0.667], ["Ti", 0.0187, 0.113, 0.6632], ["O", 0.9202, 0.4819, 0.4082], ["O", 0.3131, 0.5467, 0.1114], ["O", 0.0008, 0.4935, 0.09], ["Sc", 0.2933, 0.1827, 0.6561], ["O", 0.1263, 0.2789, 0.6965], ["O", 0.8257, 0.5825, 0.7908], ["O", 0.0872, 0.0694, 0.7988], ["Ti", 0.2428, 0.0773, 0.4069], ["O", 0.0371, 0.5083, 0.8584], ["Ti", 0.064, 0.2696, 0.0967], ["O", 0.5044, 0.8234, 0.602], ["O", 0.2847, 0.3698, 0.3326], ["Sc", 0.4519, 0.9046, 0.991], ["O", 0.2522, 0.924, 0.4087], ["O", 0.4872, 0.4756, 0.2468], ["O", 0.3548, 0.0867, 0.2597], ["Ti", 0.4177, 0.421, 0.7734], ["Ti", 0.4892, 0.1405, 0.867], ["Ti", 0.7805, 0.2505, 0.9892], ["Sc", 0.1753, 0.5214, 0.9944], ["O", 0.2757, 0.8858, 0.0523], ["O", 0.3843, 0.6229, 0.6938], ["O", 0.2051, 0.3581, 0.0869], ["Ti", 0.9067, 0.8892, 0.2996], ["O", 0.7066, 0.3212, 0.1151], ["Ti", 0.3021, 0.7319, 0.7958], ["Ti", 0.9813, 0.6499, 0.1618], ["O", 0.407, 0.0943, 0.9995], ["O", 0.2792, 0.6622, 0.9296], ["O", 0.5764, 0.7253, 0.3784], ["O", 0.8742, 0.7794, 0.1937], ["O", 0.5336, 0.3302, 0.4187], ["O", 0.4253, 0.829, 0.8288], ["O", 0.1959, 0.699, 0.4805], ["O", 0.5466, 0.9863, 0.4241], ["Ti", 0.3384, 0.4072, 0.1831], ["Ti", 0.9044, 0.4798, 0.9549], ["O", 0.1553, 0.6317, 0.703], ["O", 0.9468, 0.3087, 0.9849], ["O", 0.6539, 0.1707, 0.9168], ["O", 0.9408, 0.7688, 0.8169], ["O", 0.0031, 0.8673, 0.4358], ["O", 0.5881, 0.1733, 0.2739], ["Ti", 0.2896, 0.6056, 0.5662], ["Ti", 0.1353, 0.4309, 0.7065], ["O", 0.587, 0.977, 0.8611], ["O", 0.3724, 0.18, 0.4808], ["O", 0.6556, 0.74, 0.8215], ["O", 0.7832, 0.8625, 0.4217], ["O", 0.4163, 0.5352, 0.4667], ["O", 0.4496, 0.2979, 0.8571], ["Ti", 0.5834, 0.8529, 0.7416], ["O", 0.7761, 0.8739, 0.973], ["O", 0.8722, 0.1875, 0.7144], ["Ti", 0.6101, 0.8503, 0.4787], ["O", 0.7734, 0.39, 0.8825], ["Ti", 0.7275, 0.4634, 0.7493], ["O", 0.9759, 0.2773, 0.2305], ["O", 0.5813, 0.9988, 0.1023], ["O", 0.0803, 0.8954, 0.2295], ["O", 0.3778, 0.3485, 0.6347], ["O", 0.6652, 0.5489, 0.5059], ["Ti", 0.3786, 0.3731, 0.4623], ["Ti", 0.8847, 0.8527, 0.5582], ["Ti", 0.9868, 0.634, 0.7237], ["Ti", 0.1679, 0.8036, 0.352], ["O", 0.9317, 0.1279, 0.5095], ["Sc", 0.0449, 0.5777, 0.4679], ["O", 0.173, 0.0948, 0.5663], ["O", 0.8029, 0.2693, 0.4117], ["O", 0.8272, 0.1069, 0.0355], ["O", 0.8378, 0.6234, 0.0155], ["O", 0.1849, 0.847, 0.7682], ["O", 0.4667, 0.7541, 0.069], ["Ti", 0.542, 0.1422, 0.4336], ["O", 0.9393, 0.7, 0.5806], ["Ti", 0.7032, 0.0164, 0.9901], ["O", 0.6424, 0.1527, 0.5582], ["O", 0.6955, 0.4641, 0.304]]}, "run_times": ["r²SCAN and HSE06 on the channel's crystal in our DFT code (8 atoms): 46 s on 16 vCPUs (Intel Xeon).", "melt and quench of the insulator on the channel with PET-MAD, 10 runs (230 atoms): 1,142 to 4,284 s each on 16 vCPUs (AMD EPYC).", "r²SCAN relaxation of the stack in our DFT code, 10 runs (230 atoms): 232 to 884 s each on 16 vCPUs (AMD EPYC, Intel Xeon).", "melt, quench and vibrations of the glass with PET-MAD, on its energy's gradient, 6 runs (106 atoms): 3,785 to 3,989 s each on 4 vCPUs (AMD EPYC).", "r²SCAN relaxation of the glass in our DFT code, 6 runs (106 atoms): 157 to 917 s each on 16 vCPUs (AMD EPYC, Intel Xeon).", "levels of the glass in our DFT code, once with HSE06 and twice with dielectric-dependent PBE0, 6 runs (106 atoms): 268 to 999 s each on 16 vCPUs (AMD EPYC, Intel Xeon)."]}